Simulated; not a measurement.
{"formula": "Li2Hg2IrO6", "space_group": "C2/m", "property": "refractive index and optical absorption", "method": {"name": "r²SCAN by independent particles, moved to HSE06's gap, without excitons, local fields, phonons or spin–orbit coupling", "program": "dft", "known_error": "We have no test on magnets, and in our tests on 54 other crystals with direct gaps over 1.2 eV, it missed the refractive index measured below the gap by 3% on average."}, "notes": ["Spin–orbit coupling, which is left out, may change the gap and this spectrum.", "The onsets share the error of HSE06's gap. In our one test on a magnet of a 4d or 5d metal HSE06's gap was about 2 eV wider than the measured one, and in 44 magnetic insulators of 3d metals it missed by 0.7 eV on average.", "Coordinates of k are in the reciprocal axes of the conventional cell.", "The remaining notes are on the crystal's structure and ground state.", "The ground state's two gaps alone don't show whether spin–orbit coupling has inverted the bands.", "The magnetic orders were compared without spin–orbit coupling, which is strong on Ir, and can change which is lowest.", "r²SCAN can choose the wrong magnetic order, or give one to a crystal that really has none."], "caution": "Some of these results are doubtful; see the notes after them.", "structure": {"cell": {"a": 5.047, "b": 9.609, "c": 6.543, "beta": 118.43}, "sites": [["Li", "4g", 0, 0.3235, 0], ["Hg", "4h", 0, 0.1488, 0.5], ["Ir", "2a", 0, 0, 0], ["O", "4i", 0.4065, 0, 0.1738], ["O", "8j", 0.0393, 0.159, 0.819]], "relaxed_in": "r²SCAN", "starting_structure": "a calculated one from the Alexandria database"}, "values": {"refractive_index_at_long_wavelengths": 2.78, "electronic_permittivity": 7.71, "refractive_index_at_589_nm": 2.15, "refractive_index_at_589_nm_by_polarisation": {"at 5° from a": 1.42, "at 18° from b": 2.35, "at 37° from c": 2.52}, "birefringence_at_long_wavelengths": 0.957, "birefringence_at_589_nm": 1.094, "abbe_number": null, "onset_of_direct_absorption_at_1_per_μm_eV": 1.43, "onset_above_band_gap_eV": 0.11, "onset_of_direct_absorption_at_10_per_μm_eV": 1.5, "direct_absorption_at_589_nm_per_μm": 0.23, "efficiency_of_an_ideal_solar_cell_0.5_μm_thick_by_direct_absorption_percent": 25.1}, "ground_state": {"method": "r²SCAN", "program": "dft", "energy_above_hull_meV_per_atom": 68, "magnetic_order": "ferromagnetic", "kind_of_order_is_decided_in_this_method": false}, "notes_on_the_results": {"notes": ["Every transition is moved up by 1.26 eV, which makes the least direct gap 1.43 eV, as in HSE06. The band gap in HSE06 is 1.32 eV, and without phonons nothing is absorbed between the two.", "The transition across r²SCAN's least direct gap, at a point near k = (0.37, 0.62, −0.39), is weak: its Kane energy 2|p|²/m is 0.01 eV, as a mean over polarisations. No transition at that point up to 3.0 eV higher has a mean Kane energy of 1 eV. But absorption is strong just above that gap, so the transition across the least direct gap doesn't describe the edge.", "The polarisations' onsets lie close together: their spread, from where one reaches 1 per μm to where all do, is 0.05 eV.", "Up to 8 eV, the mean ε₂, smoothed by 0.1 eV, has peaks of 15 at 1.6 eV, 7.1 at 3.9 eV and 6.8 at 5.2 eV.", "Light of 589 nm lies above the direct gap, so the index there is the real part of a complex one, which we haven't tested and which can change fast with the wavelength. The mean index rises by 1.1435 from 656 to 486 nm, for an Abbe number of 1.0, which doesn't count, since the crystal absorbs at or near those wavelengths.", "Sunlight (AM1.5G) offers 35.5 mA/cm² above the band gap of 1.32 eV, of which a film 500 nm thick on a mirror, with no reflection at its front, absorbs 27.0 by direct transitions. With only the radiative loss of a perfect absorber with that gap, a film's efficiency would be 25.1%. That is as uncertain as the absorption near the edge.", "The shift exceeds the gap that it corrects, so the strength of the absorption near the edge is uncertain. Where that absorption is strong, the index is uncertain too, even at long wavelengths. In a magnet one shift for all transitions is crude, and those within an ion's own shell, which colour many such crystals, are missing. Its magnetic order, with its orbitals, has less symmetry than the given structure, and so adds to any difference between polarisations. Domains, or warmth, would average that part out. If p, d or f levels of Hg and Ir form a band edge, spin–orbit coupling mixes them, which can brighten a weak or forbidden transition, though not one that parity forbids.", "HSE06 can hold up moments and open a false gap in a compound of a 4d or 5d metal that is really a metal, as many ruthenates and molybdates are.", "The remaining notes are on the crystal's structure and ground state.", "The magnetic order is undecided, since an order that lay near or below parallel spins in rougher runs has no final run on this structure.", "A distortion to a lower symmetry strains the crystal by up to 0.5% and shifts atoms by up to 0.03 Å, which is averaged out in the structure that is given.", "Without a U, the gap in r²SCAN of a compound with moments on an open d shell can be several times too narrow."]}, "run_times": {"this_property": ["HSE06 single point with band energies (11 atoms, 48 k-points, bands at 8 k-points, spin-polarised): 54 s on 16 vCPUs (Intel Xeon).", "r²SCAN single point with independent-particle optics (11 atoms, 693 k-points, 87 bands, k·p interpolation between the k-points, spin-polarised): 1.8 min on 16 vCPUs (Intel Xeon).", "r²SCAN single point with independent-particle optics (11 atoms, 693 k-points, 1 k-point for the optics, 19 empty bands, spin-polarised): 2.6 min on 16 vCPUs (Intel Xeon).", "Together these used 85 vCPU-minutes."]}}